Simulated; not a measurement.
{"formula": "NaPO3NH3", "space_group": "P6_3", "property": "point defect", "of": {"defect": "Cl on O's site"}, "method": {"name": "r²SCAN supercell at one k-point, searched from several starting structures in PBEsol, corrected for its size, and set against HSE06's band edges", "program": "VASP 6.6.1, with our DFT code for the band edges and the permittivity, and pydefect 0.10.1 for the correction"}, "notes": ["Charges from +1 to −1 were calculated, in a supercell of 108 atoms whose images lie 9.9 Å apart. There, at one mean-value k-point, away from Γ, VASP relaxed twelve defect structures with PBEsol, and then, with r²SCAN, the best at each charge that the defect held. A relaxation stops, often at its first step in the second functional, once it is predicted to gain under 4 meV more in the first or 8 meV in the second, and that gain is counted. One that runs out of steps may have up to 50 meV left. The size correction (after Kumagai and Oba) uses a static permittivity of 4.4 to 5.6 by axis.", "The remaining notes are on the crystal's structure and ground state.", "The gap in r²SCAN is typically 20 to 30% too narrow, by our tests."], "caution": "Some of these results are doubtful; see the notes after them.", "structure": {"cell": {"a": 5.743, "c": 5.995}, "sites": [["Na", "2a", 0, 0, 0], ["P", "2b", "1/3", "2/3", 0.1901], ["O", "6c", 0.1495, 0.3739, 0.2485], ["N", "2b", "1/3", "2/3", 0.8923], ["H", "6c", 0.1549, 0.6473, 0.8314]], "relaxed_in": "r²SCAN", "starting_structure": "a calculated one from the Materials Project"}, "values": {"host_band_gap_eV": 7.06, "stable_charges": [1, -1], "transition_levels": [{"charges": "+1/-1", "above_valence_band_eV": 4.54, "below_conduction_band_eV": 2.52}], "formation_energy_with_fermi_level_at_valence_band_top_eV": {"+1": -1.21, "0": 3.69, "-1": 7.88}, "formation_energy_with_fermi_level_in_mid_gap_eV": 2.33, "growth_for_these_energies": {"chemical_potentials_from_elements_at_0_K_eV": {"Cl": -1.95, "O": -3.26}, "in_equilibrium_with": ["N₂ gas at 1000 K and 1 bar", "solid NaPO₃ from the Materials Project", "solid NaCl from the Materials Project", "solid P₁₅H (structure by analogy)", "solid NH₄Cl from the Materials Project"]}, "capture_of_a_carrier": {"charge_before": -1, "captures": "hole", "zero_phonon_line_eV": 4.19, "relaxation_energy_eV": 1.41, "mean_phonon_energy_meV": 109, "huang_rhys_factor": null, "classical_barrier_to_nonradiative_capture_eV": 1.37, "emission_peak_if_radiative_eV": 2.78, "emission_width_at_300_K_eV": 0.94}}, "ground_state": {"method": "r²SCAN", "program": "our DFT code", "energy_above_hull_meV_per_atom": 0, "magnetic_order": "none"}, "notes_on_the_results": {"notes": ["Aligned by the mean electrostatic potential, HSE06's valence-band top lies 0.81 eV below r²SCAN's, and its conduction-band bottom 0.35 eV above r²SCAN's, whose gap is 5.90 eV with the supercell's settings. Unless it is said below, a deep level stays put while those edges move, so its depth changes by that edge's shift.", "The level (+1/−1) takes more than one electron at once (negative U), and there the charge 0 lies 0.35 eV higher.", "At a charge of +1, it has 1 P at 2.03 Å, 1 H at 2.09 Å and 2 Na at 2.63 Å, where O had 1 P at 1.51 Å, 1 H at 1.76 Å and 2 Na at 2.40 Å. At a charge of −1, it has 1 H at 1.84 Å and 2 Na at 2.48 to 2.52 Å, where O had 1 P at 1.51 Å, 1 H at 1.76 Å and 2 Na at 2.40 Å (of which 1 P is now 3.17 Å away), and one P atom has moved 1.4 Å away from the defect's site.", "By these energies the crystal can't form from H₂, N₂ and O₂ at 1000 K and 1 bar (−0.71 eV for H, −1.03 eV for N and −1.10 eV for O), so the growth that needs the least of those gases is taken, whether or not it is the best.", "At a charge of −1 the defect can capture a hole from the valence-band top, which frees 4.19 eV. The atoms then move, by 6.9 amu^½ Å in mass-weighted distance, and give 1.41 eV to phonons, so the emission peaks at 2.78 eV. Of that relaxation, 0.38 eV is the correction for the cell's size, mostly for the ions' polarisation beyond it. The motion and its forces are only those within the cell. By the forces that set off that motion, the phonons' mean energy is 109 meV, and so the Huang–Rhys factor is 13. That makes the band 0.92 eV wide at half its height in the cold, and 0.94 eV at 300 K. The two states' parabolas cross 1.4 eV up, which is the classical barrier to capture without light. Any error in HSE06's gap passes into these energies. This capture is at the level (0/−1), 4.19 eV above the valence-band top and 2.87 eV below the conduction-band bottom. That isn't among the levels above, since the state at a charge of 0 misses being stable by 0.35 eV where it comes nearest. In that state, with one unpaired electron and 83% of the atoms' spin on one P, one Cl and one O, it has 1 H at 1.96 Å, 1 P at 2.43 Å and 2 Na at 2.46 Å, where O had 1 P at 1.51 Å, 1 H at 1.76 Å and 2 Na at 2.40 Å, and lies 0.4 Å off the site, and one O atom has moved 0.8 Å away from the defect's site. Stiff modes rule the phonons' mean energy, and far softer ones the atoms' motion, so that Huang–Rhys factor can't be trusted. The hole is taken from its band's edge, though by this method it first traps itself in this crystal, by 0.96 eV, which would lower the zero-phonon line by as much. In our tests in GaN, this method's emission peaks were 0.15 to 0.9 eV too low.", "With the Fermi level less than 1.21 eV above the valence-band top its energy is below zero, so it would form until it had pushed the Fermi level back.", "Only the nearest neighbours are listed, so longer bonds may be left out. HSE06 often makes so wide a gap too narrow, by a few tenths of an eV or, in the widest, by over 2 eV, so levels may lie further from one edge or both than is given, and one just inside the true gap may be missed. The edges' error also passes into the formation energies of charged states, and of those with a shallow or localised carrier."], "on_the_method": {"known_error": "Twenty donors' levels were 0.15 eV from measured ones on average, but the seven deeper than 0.1 eV were 0.4 off and the worst 1.4; formation energies were 0.5 eV off for Schottky and Frenkel pairs, nearly all in halides, and a like calculation of neutral oxygen vacancies was 0.8 eV off."}}, "run_times": {"this_property": ["Our DFT code, r²SCAN single point (18 atoms, 4×4×4 k-mesh): 7 s on 4 vCPUs (AMD EPYC).", "Our DFT code, HSE06 single point (18 atoms, 4×4×4 k-mesh): 22 s on 16 vCPUs (AMD EPYC).", "Our DFT code, r²SCAN single point with band energies (18 atoms, 5×5×5 k-mesh, bands at 4 k-points): 12 s on 4 vCPUs (AMD EPYC).", "Our DFT code, r²SCAN DFPT Γ-point phonons, permittivity and Born charges with their ground state (18 atoms, 4×4×4 k-mesh, further k-points of its own for the field's response): 21 s on 16 vCPUs (AMD EPYC).", "pydefect, finite-size charge corrections, 12 runs: 2 to 4 s each on 4 vCPUs (AMD EPYC), summing to 35 s.", "Its runs, timed or not, include those on the perfect crystal, and any on an element, but not those behind its hull of competing phases."]}}